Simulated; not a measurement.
{"formula": "SnSbO4", "space_group": "I4_1md", "property": "relaxed structure and formation energy", "method": {"name": "r²SCAN", "program": "our DFT code", "known_error": "On oxides and halides in our tests, it missed measured formation enthalpies by 0.07 eV per atom and volumes by 1% on average. Its competing phases and elements may have used any of our builds. Put on one zero, their energies agreed within 0.13 meV per atom in nine of ten, but about one magnetic run in fifty ended in another state."}, "notes": ["A learned potential took the relaxation's first steps, and DFT finished it. No distortion of lower symmetry was looked for, except any that an order of spins or orbitals brings, so the crystal may be unstable against one.", "The values with spin–orbit coupling rest on a further run, with no atom moved. All the others leave it out. In our tests on six compounds, our DFT code and VASP differed by 0.01 eV per atom on average in the coupling's effect on the formation energy.", "The hull is built from a list of measured and predicted phases of these elements, in the same method. Most of those were relaxed by a learned potential and then loosely by DFT, which in a few left the potential's cell as it was.", "The states at the Fermi level are averaged over about 0.1 eV.", "A label such as O1 counts that element's sites, in the structure's order."], "caution": "Some of these results are doubtful; see the notes after them.", "structure": {"cell": {"a": 6.863, "c": 6.545}, "sites": [["Sn", "4a", 0, 0, 0], ["Sb", "4a", 0, 0, 0.4996], ["O", "8b", 0, 0.1925, 0.2472], ["O", "8b", 0, 0.1949, 0.753]], "relaxed_in": "r²SCAN", "before_relaxation": {"source": "a calculated one from the Alexandria database", "space_group": "I4_1md", "cell": {"a": 6.954, "c": 6.61}, "sites": [["Sn", "4a", 0, 0, 0], ["Sb", "4a", 0, 0, 0.4995], ["O", "8b", 0, 0.1917, 0.2486], ["O", "8b", 0, 0.1947, 0.7512]]}}, "values": {"formation_energy_eV_per_atom": -1.53, "energy_above_hull_meV_per_atom": 154, "cohesive_energy_eV_per_atom": 4.39, "band_gap_eV": 0.0, "states_at_fermi_level_per_eV_per_atom": 0.1, "unenhanced_sommerfeld_coefficient_mJ_per_K2_per_mol_of_atoms": 0.24, "density_g_per_cm3": 6.56, "volume_Å3_per_atom": 12.84, "magnetic_order": "none", "formation_energy_with_spin_orbit_eV_per_atom": -1.518, "band_gap_with_spin_orbit_eV": 0.0, "states_at_fermi_level_with_spin_orbit_per_eV_per_atom": 0.1, "dimensions_of_bonding": 3, "is_polar": true, "nearest_neighbours_Å": {"Sb–O": 2.09, "Sn–O": 2.09}, "neighbours": {"Sn": "6 O (2 at 2.09, 2 at 2.10 and 2 at 2.11 Å) [SnO₆ octahedron, angles 78 to 101°]", "Sb": "6 O (2 at 2.09, 2 at 2.12 and 2 at 2.13 Å) [SbO₆ octahedron, angles 77 to 102°]", "O1": "2 Sn at 2.09 and 2.11 Å and 1 Sb at 2.12 Å", "O2": "2 Sb at 2.09 and 2.13 Å and 1 Sn at 2.10 Å"}, "shortest_distances_of_other_pairs_Å": {"Sn–Sb": 3.27, "Sn–Sn": 3.8, "Sb–Sb": 3.8}, "lowest_mixture_of_other_formulas": [{"formula": "SbO2", "space_group": "C2/c", "share_of_atoms": 0.5, "formation_energy_eV_per_atom": -1.499, "structure_is_from": "the Materials Project"}, {"formula": "SnO2", "space_group": "P4_2/mnm", "share_of_atoms": 0.5, "formation_energy_eV_per_atom": -1.869, "structure_is_from": "the Materials Project"}], "energy_above_that_mixture_meV_per_atom": 154}, "notes_on_the_results": {"notes": ["Through its 6 O, Sn shares edges with 2 Sb, and corners with 4 Sn (Sn–O–Sn 130°) and 4 Sb. Through its 6 O, Sb shares edges with 2 Sn, and corners with 4 Sn and 4 Sb (Sb–O–Sb 128°).", "The formation energy is relative to grey Sn, rhombohedral Sb and O₂ molecules.", "Another structure of this formula, one from the Materials Project in space group Cmmm, lies 3 meV per atom above the crystal, which counts as a tie, and has nearly the same volume.", "No moments survive from a start with parallel spins.", "It has no gap, as the valence and conduction bands overlap, by at least 0.55 eV.", "With spin–orbit coupling it has no gap, as the valence and conduction bands overlap by at least 0.55 eV. Without it there is none, as they overlap by at least 0.55 eV. The two overlaps come from different k-points, so a change in them needn't all be the coupling's.", "By the formula's charges, its Sb has a partly filled s shell, so in the real crystal those ions may split into two valences and open a gap. In our tests BaBiO₃, SrBiO₃ and BiO₂ were metals with one Bi site, but had gaps in lower forms with two."]}, "run_times": {"relaxation_and_ground_state": ["The learned potential PET-MAD, first guess at the structure, which DFT may not use (12 atoms): 20 s on 4 vCPUs (AMD EPYC).", "Our DFT code, r²SCAN single point, 4 runs (12 atoms): from 7 s (5×5×5 k-mesh, light settings) to 23 s (576 k-points) on 4 vCPUs (Intel Xeon), summing to 59 s.", "Our DFT code, r²SCAN relaxation (12 atoms, 256 k-points, 6 steps): 7 s on 16 vCPUs (AMD EPYC).", "Our DFT code, r²SCAN single point with band energies, 2 runs (12 atoms, 7×7×7 k-mesh): 13 s (bands at 464 k-points) and 27 s (bands at 146 k-points) on 16 vCPUs.", "Our DFT code, r²SCAN single point with band energies (12 atoms, 7×7×7 k-mesh, bands at 15 k-points): 27 s on 4 vCPUs (Intel Xeon).", "Our DFT code, r²SCAN single point with density of states (12 atoms, 5×5×5 k-mesh, 10×10×10 k-mesh for the density of states): 25 s on 4 vCPUs (Intel Xeon).", "Our DFT code, r²SCAN+SOC single point with density of states (12 atoms, 5×5×5 k-mesh, 10×10×10 k-mesh for the density of states): 39 s on 16 vCPUs (AMD EPYC).", "Our DFT code, r²SCAN+SOC single point with band energies (12 atoms, 5×5×5 k-mesh, bands at 10 k-points): 10 s on 16 vCPUs (AMD EPYC).", "Together these used 34 vCPU-minutes."]}}